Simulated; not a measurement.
{"formula": "Cu11V6O26", "space_group": "P-1", "property": "vacancy", "of": {"defect": "O vacancy", "site": ["O", "2i", 0.2686, 0.5963, 0.2789], "charge": 0}, "method": {"name": "r²SCAN supercell, relaxed in a fixed cell", "program": "dft", "known_error": "In 25 pure metals the vacancy's energy was 0.3 eV from the measured one on average and up to 1.1 eV off, and O's in twelve oxides 0.8 eV and up to 1.9; no alloy or metallic compound was checked, and of magnetic compounds only two oxides, whose O vacancies were 0.3 and 0.9 eV too high."}, "notes": ["It is in an antiferromagnetic supercell of 172 atoms that repeats every 10.9 Å.", "In the compound the chemical potential of O is at most its element's, and wherever it is lower, the vacancy costs less by as much.", "Only the neutral defect was calculated, though in a crystal with a gap a charged one may cost less.", "An element's sites are numbered in the order in which the structure lists them.", "The remaining notes are on the crystal's structure and ground state.", "r²SCAN can choose the wrong magnetic order, or give one to a crystal that really has none."], "caution": "Some of these results are doubtful; see the notes after them.", "structure": {"cell": {"a": 8.046, "b": 8.13, "c": 8.207, "alpha": 106.15, "beta": 107.29, "gamma": 90.99}, "sites": [["Cu", "1a", 0, 0, 0], ["Cu", "2i", 0.1327, 0.7889, 0.257], ["Cu", "2i", 0.1365, 0.3759, 0.1444], ["Cu", "2i", 0.2792, 0.5796, 0.5095], ["Cu", "2i", 0.2796, 0.1625, 0.8571], ["Cu", "2i", 0.4962, 0.295, 0.6623], ["V", "2i", 0.0776, 0.191, 0.4386], ["V", "2i", 0.267, 0.5884, 0.9361], ["V", "2i", 0.4327, 0.0946, 0.2455], ["O", "2i", 0.0251, 1.0041, 0.2495], ["O", "2i", 0.0901, 0.7869, 0.4778], ["O", "2i", 0.1109, 0.3687, 0.3704], ["O", "2i", 0.114, 0.7273, 0.9934], ["O", "2i", 0.1808, 0.38, 0.9272], ["O", "2i", 0.2405, 0.1223, 0.073], ["O", "2i", 0.2604, 0.1853, 0.6113], ["O", "2i", 0.2686, 0.5963, 0.2789], ["O", "2i", 0.2838, 0.5728, 0.7359], ["O", "2i", 0.3755, 0.946, 0.3248], ["O", "2i", 0.3925, 0.9595, 0.8196], ["O", "2i", 0.4681, 0.6657, 0.0885], ["O", "2i", 0.49, 0.29, 0.4232]], "relaxed_in": "r²SCAN", "starting_structure": "a measured one from the Crystallography Open Database"}, "values": {"formation_energy_with_its_atom_put_in_its_element_eV": 2.14, "the_same_with_no_atom_moved_eV": 2.63, "element_as": "O₂ molecules", "change_of_net_moment_muB": 0.0}, "ground_state": {"method": "r²SCAN", "program": "dft", "energy_above_hull_meV_per_atom": 10, "magnetic_order": "antiferromagnetic"}, "notes_on_the_results": {"notes": ["Those differ slightly, which adds to the error of any difference between the runs, and can by itself fail a check.", "Of the sites that DFT relaxed, the cheapest is O8.", "Relaxing moves the nearest atoms: 4 Cu by between 0.05 Å inwards and 0.07 Å outwards.", "The crystal's gap in r²SCAN is 1.11 eV, and the vacancy leaves 1.0 electrons in it, about 0.7 eV above the valence band, and 1.0 empty states in it, about 0.8 eV above the valence band. Further empty levels lie down to about 0.1 eV under the conduction band, and further filled levels lie up to about 0.2 eV above the valence band.", "A learned potential (PET-OMat) gave DFT its first guesses, and found no other low minimum by pushing the atoms around this vacancy. Also relaxed: O11 from a pushed guess, whose vacancy moves to a neighbouring O10 site, 0.36 eV higher; O13 from its first guess, whose vacancy moves to a neighbouring O10 site, 0.41 eV higher; O10 from its first guess, whose vacancy moves to a neighbouring O6 site, 0.80 eV higher; O2 from its first guess, whose vacancy moves to a neighbouring O7 site, 0.86 eV higher; O10 from the undistorted crystal, 0.96 eV higher; O1 from the undistorted crystal, 0.96 eV higher; O11 from its first guess, 0.96 eV higher; O6, 1.05 eV higher; O12 from its first guess, 1.07 eV higher; O12 from the undistorted crystal, 1.30 eV higher; O13 from the undistorted crystal, 1.50 eV higher; O2 from the undistorted crystal, 1.76 eV higher. Further sites were relaxed only with that potential, which puts O5, O3, O4 and O9 higher, though it can misrank them.", "The remaining notes are on the crystal's structure and ground state.", "In rougher runs, whose k-points may differ, another magnetic order lies only 1.9 meV per Cu above the one that is given, and has a gap in r²SCAN that is about 0.3 eV narrower.", "Without a U, the gap in r²SCAN of a compound with moments on an open d shell can be several times too narrow."]}, "run_times": {"this_property": ["Choice of a supercell: 1 s on 16 vCPUs (AMD EPYC).", "The learned potential PET-OMat, relaxations of a supercell with a vacancy (171 atoms, 13 defect positions): 13 min on 16 vCPUs (Intel Xeon).", "r²SCAN relaxation in a fixed cell, 15 runs (4 k-points, spin-polarised): from 3.6 min (172 atoms, 6 steps) to 13 min (171 atoms, 19 steps) on 16 vCPUs (AMD EPYC), summing to 1.9 h.", "r²SCAN single point, 27 runs (spin-polarised): from 26 s (86 atoms, 8 k-points) to 15 min (171 atoms, 12 k-points) on 16 vCPUs (AMD EPYC), summing to 82 min.", "r²SCAN relaxation in a fixed cell, 3 runs (171 atoms, 4 k-points, spin-polarised): from 3.0 h (11 steps) to 5.5 h (18 steps) on 16 vCPUs (AMD EPYC), summing to 12 h.", "Together these used 243 vCPU-hours.", "Its runs, timed or not, include those on the perfect crystal, but not any shared ones behind its element's energy."]}}